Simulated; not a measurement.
{"material": "A free film of monoclinic (P2₁/c) Hf0.5Zr0.5O2 with (110) faces, 8 layers of cations thick, at its crystal's own lattice, with 1 × (3 O replaced by 2 N) on each face of the cell", "series": ["A free film of monoclinic (P2₁/c) Hf0.5Zr0.5O2 with (110) faces, 8 layers of cations thick, at its crystal's own lattice, with both faces ended alike. What changes is the ending.", "A free film of a compound in the phase monoclinic (P2₁/c) with (110) faces, 8 layers of cations thick, at its crystal's own lattice, with 1 × (3 O replaced by 2 N) on each face of the cell. What changes is the compound.", "A free film of Hf0.5Zr0.5O2 with faces that come from the fluorite cube's {110}, 8 layers of cations thick, at its crystal's own lattice, with 1 × (3 O replaced by 2 N) on each face of the cell. What changes is the phase and its face."], "method": "Plane-wave PAW DFT in VASP 6.6.1, with static nuclei and a 600 eV cutoff, on a neutral periodic film of Zr8Hf8O26N4 with 14 Å of vacuum and a dipole correction. It was cut from the crystal's r²SCAN+rVV10 structure (indexed on a cell of 5.109, 5.208 and 5.269 Å at 90.0°, 99.2° and 90.0°), with a face of 5.269 × 7.295 Å at 96.4°. Hf and Zr fill alternate planes, which cross the film. Energies are on a 2×1 k-mesh that is shifted off Γ. Levels are on a 2×2 one with Γ, which can miss a band's edge, and so are HSE06's energies, as differences from r²SCAN+rVV10's. One-shot HSE06 is HSE06's energy and levels on r²SCAN+rVV10's orbitals, without self-consistency. There is no vibrational energy, substrate or electrode. The learned potential PET-MAD, with an electrostatic term of ours, relaxed 1131 arrangements of a face on 1 cut of the crystal, with the inside held, and then 40 whole films. It also relaxed 3 starts made from the forms that like films take at another thickness or strain, in a smaller cell or in a like compound, or from its own with Hf and Zr exchanged. This film comes from such a start. With steps from PET-MAD, r²SCAN+rVV10 relaxed 6 structures, and this is the lowest that keeps the phase. The others ended +0.07, +0.13, +0.30, +0.30 and +0.36 eV from it. No larger cell was searched, and no other phase unless this film or a like one fell into it. Every atom was free, with no symmetry. The other functionals' values are single points on that structure and on its crystal's. By our own marks, a film keeps its phase if at most a twentieth of its middle layers' bonds break, as few are new, and as vectors they lie within 0.42 Å of the crystal's on average. A bond that moves by over 1.2 Å counts as broken.", "known_errors": ["We have no measured energy for this sort of ending.", "The crystals' ionisation energies in HSE06, one-shot or self-consistent, against 9 from photoemission on oxides and GaN: 7% off on average (our mark is 10%), and 3 are too large in size; the changes between them are 71% off (mark 50%), and 24 of 27 go the right way. This missed our marks.", "A search with twice the effort, from another seed, found a lower form, by over 0.02 J/m², in 3 of 34 films with an ending or moved ions that keep their phase. The largest gain was 0.09 J/m², or 8% of their mean surface energy.", "The records give the forms so found, but a film with no such start may have missed as much.", "In PBEsol, Quantum ESPRESSO's energies for each area differ from VASP's by 1.1% on average, in 82 of our bare films.", "On average over the 306 of our bare Hf0.5Zr0.5O2 films that had both, one-shot HSE06 differs from self-consistent HSE06 by 0.2% in the energy for each area, +0.05 eV (+0.6%) in the ionisation energy and +0.13 eV (+2.4%) in the gap."], "thickness_at_the_crystal's_density_nm": 1.45, "r²SCAN+rVV10_phase": "Of the 78 bonds that its middle has as cut, it has broken 0, and it has made 0 new. As vectors they lie 0.14 Å from the crystal's. The coordination there is 6.7. So it keeps its phase.", "energies": {"about": "The film's energy over that of its crystal and the gases, for the area of its two faces, so it's their mean. The cell takes up 4 NH3 and gives off 6 H2O, as free molecules at 0 K.", "surface_energy_J_per_m2": {"r²SCAN+rVV10": 3.93, "r²SCAN": 3.649, "PBEsol": 3.328, "LDA": 3.736, "one-shot HSE06": 3.324, "HSE06": 3.321, "spread_as_percent_of_the_main_value": 15}, "the_compound's_usual_phase": "monoclinic (P2₁/c)", "the_film's_energy_over_that_phase's_crystal_and_the_gases_meV_per_cation": {"r²SCAN+rVV10": 1171.6, "r²SCAN": 1087.8, "PBEsol": 991.9, "LDA": 1113.8, "one-shot HSE06": 990.7, "HSE06": 989.9}, "its_own_crystal's_part_of_that_meV_per_cation": {"r²SCAN+rVV10": 0.4, "r²SCAN": 0.3, "PBEsol": 0.1, "LDA": 0.3, "one-shot HSE06": 0.1, "HSE06": 0.1}, "coverage": "2.62 × (3 O replaced by 2 N) per nm²", "energy_of_the_change_from_the_bare_film_eV": {"for": "each (3 O replaced by 2 N)", "r²SCAN+rVV10": 5.068, "r²SCAN": 4.943, "PBEsol": 4.476, "LDA": 5.0, "one-shot HSE06": 4.484, "HSE06": 4.487, "methods_agree_on_the_sign": "yes"}}, "r²SCAN+rVV10_stress": {"about": "The film's stress beyond its crystal's, as the mean of its two faces. It's positive where a face would shrink, and x is along the cell's first axis.", "surface_stress_N_per_m": {"xx": -1.71, "yy": 3.81, "xy": -0.56}}, "levels_eV": {"the_top's_vacuum_over_the_bottom's": {"r²SCAN+rVV10": -0.31, "r²SCAN": -0.31, "PBEsol": -0.29, "LDA": -0.29, "HSE06": -0.33}, "about_the_edges": "Against the vacuum beside each face. The film's own edges are its last filled and first empty levels, wherever in the film they lie. The crystal's edges are those of the bulk, placed by the mean potential at the middle layers' cations, so they leave out surface states and confinement.", "the_film's_own_edges": {"r²SCAN+rVV10": {"top": {"ionisation_energy": 4.87, "electron_affinity": 1.81}, "bottom": {"ionisation_energy": 5.18, "electron_affinity": 2.12}, "gap": 3.06}, "one-shot HSE06": {"top": {"ionisation_energy": 5.37, "electron_affinity": 1.41}, "bottom": {"ionisation_energy": 5.68, "electron_affinity": 1.72}, "gap": 3.96}, "HSE06": {"top": {"ionisation_energy": 5.31, "electron_affinity": 1.42}, "bottom": {"ionisation_energy": 5.64, "electron_affinity": 1.76}, "gap": 3.88}}, "the_crystal's_edges": {"r²SCAN+rVV10": {"top": {"ionisation_energy": 5.82, "electron_affinity": 1.49}, "bottom": {"ionisation_energy": 6.13, "electron_affinity": 1.81}, "gap": 4.32}, "one-shot HSE06": {"top": {"ionisation_energy": 6.55, "electron_affinity": 1.05}, "bottom": {"ionisation_energy": 6.86, "electron_affinity": 1.36}, "gap": 5.5}, "HSE06": {"top": {"ionisation_energy": 6.43, "electron_affinity": 1.02}, "bottom": {"ionisation_energy": 6.76, "electron_affinity": 1.35}, "gap": 5.41}}, "change_in_the_crystal's_ionisation_energy_from_the_bare_film_as_the_faces'_mean": {"r²SCAN+rVV10": -0.16, "one-shot HSE06": -0.16, "HSE06": -0.2, "methods_agree_on_the_sign": "yes"}}, "r²SCAN+rVV10_structure": {"about": "Coordinations are Hoppe's effective ones, with their weighted bond lengths. An anion's charge is Bader's, with its hydrogens'. A face's anions are those down to 1.2 Å under its outer layer of cations.", "space_group_within_0.05_A": "P1", "its_cut_leaves_two_like_faces": true, "the_crystal": {"coordination": 6.7, "bond_A": 2.134, "bader_charge_e": 2.66, "anions": ["4 O on 3 cations at 2.09 Å, -1.31 e", "4 O on 4 cations at 2.20 Å, -1.36 e"]}, "layers_of_cations_from_the_top": {"coordination": [4.8, 5.9, 6.8, 6.6, 6.6, 6.8, 5.8, 4.8], "bond_A": [2.053, 2.141, 2.148, 2.136, 2.135, 2.15, 2.135, 2.057], "bader_charge_e": [2.47, 2.54, 2.63, 2.66, 2.66, 2.63, 2.53, 2.49]}, "spacings_between_them_A": [1.439, 2.066, 1.546, 2.095, 1.564, 2.035, 1.493], "their_changes_from_the_crystal's_percent": [-4.9, -2.1, 2.2, -0.7, 3.4, -3.6, -1.3], "each_face's_anions_and_any_foreign_ones_inside": {"top": ["1 O on 2 cations at 2.07 Å, -1.38 e", "3 O on 3 cations at 2.12 Å, -1.32 e"], "bottom": ["1 O on 2 cations at 2.06 Å, -1.36 e", "3 O on 3 cations at 2.13 Å, -1.32 e"], "inside": ["4 N on 4 cations at 2.14 Å, -1.69 e"]}, "cell_A": [[5.269, 0.0, 0.0], [-0.817, 7.249, 0.0], [0.0, 0.0, 27.2]], "fractional_positions": {"O": "0.3497 0.5060 0.7426; 0.8700 0.5168 0.7396; 0.0674 0.0110 0.7367; 0.7242 0.2274 0.6938; 0.2455 0.3246 0.6638; 0.4799 0.0372 0.6056; 0.6227 0.4317 0.6055; 0.9814 0.0469 0.6052; 0.1448 0.5302 0.5790; 0.8265 0.7634 0.5567; 0.3390 0.8595 0.5322; 0.9904 0.2449 0.5268; 0.4913 0.2534 0.5241; 0.5501 0.5499 0.4753; 0.0512 0.5595 0.4729; 0.7080 0.9472 0.4692; 0.2232 0.0471 0.4429; 0.9020 0.2804 0.4206; 0.5636 0.7678 0.3952; 0.0607 0.7568 0.3951; 0.4179 0.3775 0.3949; 0.7875 0.4903 0.3358; 0.3041 0.5951 0.3030; 0.1566 0.2918 0.2612; 0.9242 0.8010 0.2575; 0.6802 0.2973 0.2574", "Hf": "0.0728 0.2915 0.7267; 0.6041 0.5102 0.6811; 0.1750 0.7982 0.6025; 0.7097 0.0147 0.5401; 0.2501 0.3173 0.4626; 0.7756 0.5319 0.4110; 0.3304 0.8330 0.3402; 0.8937 0.0668 0.2777", "Zr": "0.1363 0.7403 0.7222; 0.7148 0.9729 0.6620; 0.2645 0.2755 0.5887; 0.7910 0.4918 0.5374; 0.3310 0.7943 0.4609; 0.8659 0.0106 0.3975; 0.4259 0.2948 0.3187; 0.9495 0.5236 0.2714", "N": "0.4130 0.7606 0.6686; 0.9056 0.7327 0.6627; 0.1319 0.0645 0.3360; 0.6253 0.0476 0.3322"}}, "run_times": ["a crystal's r²SCAN+rVV10 relaxation in VASP, with steps from PET-MAD, 6 runs (12 to 24 atoms): 246 to 776 s each on 16 vCPUs (AMD EPYC, Intel Xeon).", "a search of the faces with the learned potential PET-MAD, 5 runs (46 to 48 atoms): 259 to 497 s each on 16 vCPUs (AMD EPYC, Intel Xeon).", "a film's r²SCAN+rVV10 relaxation in VASP, with steps from PET-MAD, 7 runs (46 to 48 atoms): 281 to 502 s each on 16 vCPUs (AMD EPYC, Intel Xeon).", "relaxations with the learned potential PET-MAD, 3 runs (46 to 48 atoms): 23 to 29 s each on 8 vCPUs (AMD EPYC).", "a film's single points in VASP, in r²SCAN+rVV10, r²SCAN, PBEsol and the LDA, with Bader's charges by critic2, 2 runs (46 to 48 atoms): 606 to 765 s each on 16 vCPUs (AMD EPYC).", "a film's one-shot HSE06 single point in VASP, after one in r²SCAN+rVV10, 2 runs (46 to 48 atoms): 668 to 810 s each on 16 vCPUs (AMD EPYC, Intel Xeon).", "a film's HSE06 single point in VASP, after one in r²SCAN+rVV10, 2 runs (46 to 48 atoms): 4,424 to 5,384 s each on 32 vCPUs (AMD EPYC, Intel Xeon).", "a crystal's single points in VASP, in r²SCAN+rVV10, r²SCAN, PBEsol and the LDA, with Bader's charges by critic2 (12 atoms): 167 s on 8 vCPUs (AMD EPYC).", "a crystal's one-shot HSE06 single point in VASP, after one in r²SCAN+rVV10, 3 runs (12 atoms): 180 to 282 s each on 8 vCPUs (AMD EPYC).", "a crystal's HSE06 single point in VASP, after one in r²SCAN+rVV10, 3 runs (12 atoms): 856 to 929 s each on 32 vCPUs (AMD EPYC).", "a crystal's single points in VASP, in r²SCAN+rVV10, r²SCAN, PBEsol and the LDA, with Bader's charges by critic2, 2 runs (12 atoms): 261 to 322 s each on 16 vCPUs (AMD EPYC).", "a molecule's r²SCAN+rVV10 relaxation in VASP, and its single points in the other functionals, 2 runs (3 to 4 atoms): 344 to 457 s each on 16 vCPUs (AMD EPYC, Intel Xeon)."]}